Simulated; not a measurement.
{"formula": "Zr2ON2", "space_group": "P1", "property": "surface energy and band edges", "of": {"face": "(1 0 0)", "terminations": ["O, with ZrO at 0.10 Å and N at 0.22 Å beneath it as cut", "Zr, with ON at 0.12 Å beneath it as cut"]}, "method": {"name": "r²SCAN on a slab", "program": "dft"}, "notes": ["The cut breaks 9.6 Zr–N (2.08 to 2.21 Å) and 6.9 Zr–O (2.17 to 2.32 Å) bonds per nm², for the two new faces together.", "The slab's two sides differ, so its energy and stress are their means, and any pair of numbers is in the order of the terminations.", "The slab is bare and stoichiometric. A learned potential (PET-OMat) chose its cut.", "The remaining notes are on the crystal's structure and ground state.", "The gap in r²SCAN is typically 20 to 30% too narrow, by our tests."], "caution": "Some of these results are doubtful; see the notes after them.", "values": {"mean_surface_energy_J_per_m2": null, "ionisation_energy_eV": null, "electron_affinity_eV": null}, "structure": {"cell": {"a": 8.772, "b": 8.777, "c": 8.796, "alpha": 109.43, "beta": 109.42, "gamma": 109.43}, "sites": [["Zr", "1a", 0, 0, 0], ["Zr", "1a", 0.0034, 0.5009, 0.4927], ["Zr", "1a", 0.0417, 0.7843, 0.3204], ["Zr", "1a", 0.2204, 0.7494, 0.0427], ["Zr", "1a", 0.2468, 0.0384, 0.7793], ["Zr", "1a", 0.255, 0.5306, 0.274], ["Zr", "1a", 0.2833, 0.3145, 0.5337], ["Zr", "1a", 0.4686, 0.2919, 0.2493], ["Zr", "1a", 0.5011, 0.0689, 0.5691], ["Zr", "1a", 0.5083, 0.5642, 0.0707], ["Zr", "1a", 0.5472, 0.7828, 0.8189], ["Zr", "1a", 0.7258, 0.2554, 0.0321], ["Zr", "1a", 0.7561, 0.5425, 0.7958], ["Zr", "1a", 0.7682, 0.0334, 0.2855], ["Zr", "1a", 0.7939, 0.8163, 0.5347], ["Zr", "1a", 0.9738, 0.2852, 0.7532], ["O", "1a", 0.2691, 0.9977, 0.0209], ["O", "1a", 0.2881, 0.5862, 0.5601], ["O", "1a", 0.4779, 0.9811, 0.7651], ["O", "1a", 0.4828, 0.814, 0.0487], ["O", "1a", 0.5336, 0.2929, 0.51], ["O", "1a", 0.7093, 0.0237, 0.5082], ["O", "1a", 0.7205, 0.2746, 0.3046], ["O", "1a", 0.9924, 0.5461, 0.7497], ["N", "1a", 0.0186, 0.7618, 0.5628], ["N", "1a", 0.0258, 0.2645, 0.5219], ["N", "1a", 0.0286, 0.0806, 0.7959], ["N", "1a", 0.2144, 0.2612, 0.255], ["N", "1a", 0.222, 0.4937, 0.0114], ["N", "1a", 0.2513, 0.0718, 0.5507], ["N", "1a", 0.3071, 0.8094, 0.3191], ["N", "1a", 0.4964, 0.303, 0.0142], ["N", "1a", 0.5145, 0.5245, 0.8152], ["N", "1a", 0.528, 0.5654, 0.3303], ["N", "1a", 0.7394, 0.7598, 0.7379], ["N", "1a", 0.7636, 0.3014, 0.8239], ["N", "1a", 0.7889, 0.7995, 0.2727], ["N", "1a", 0.7944, 0.0447, 0.0563], ["N", "1a", 0.9824, 0.4986, 0.2432], ["N", "1a", 0.984, 0.7709, 0.0531]], "relaxed_in": "r²SCAN", "starting_structure": "a calculated one from the Materials Project", "slab": {"atoms": 120, "thickness_A": 21.5, "surface_cell": {"a": 8.78, "b": 8.8, "gamma": 109.4}}}, "ground_state": {"method": "r²SCAN", "program": "dft", "energy_above_hull_meV_per_atom": 0, "magnetic_order": "none"}, "notes_on_the_results": {"notes": ["As cut, the slab has an electric field inside, from a polar cut or from charge that passes between its sides, and it wasn't relaxed. Another termination of this face needn't have one. Such a field tilts a slab's levels, and makes its energy depend on its thickness. So its figures are unreliable, and none is given as a value."], "on_the_method": {"known_error": "None applies, since it gives no value."}}, "run_times": {"this_property": ["The learned potential PET-OMat, first guess at the structure, which DFT may not use (40 atoms): 12 s on 4 vCPUs (AMD EPYC).", "The learned potential PET-OMat, screening and relaxations of candidate slabs, 7 runs: from 86 s (at most 128 atoms, 1 face) to 6.5 min (at most 128 atoms, 12 faces) on 16 vCPUs, summing to 19 min.", "r²SCAN single point, 27 runs: from 10 s (40 atoms, 36 k-points) to 13 min (120 atoms, 49 k-points, cell with vacuum) on 16 vCPUs, summing to 97 min.", "r²SCAN single point with band energies, 2 runs (40 atoms, bands at 1 k-point): 14 s (18 k-points) and 23 s (3×3×3 k-mesh) on 16 vCPUs (Intel Xeon).", "HSE06 single point with band energies (40 atoms, 3×3×3 k-mesh, bands at 2 k-points): 69 s on 32 vCPUs (AMD EPYC).", "Together these used 32 vCPU-hours.", "These runs were for 10 cuts of its faces together."]}}